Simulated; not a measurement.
{"formula": "BaSrSb2", "space_group": "Cm", "property": "electric field gradients and quadrupole couplings", "method": {"name": "r²SCAN+rVV10", "program": "dft", "known_error": "In our tests on 74 crystals, 83 quadrupole couplings of various elements lay typically 10% from the measured ones, and within 25% four times in five, though small ones can be far off."}, "notes": ["The gradients are for atoms at rest. Vzz is the tensor's principal value of largest size. A coupling is the size of eQVzz/h, for the isotope's tabulated quadrupole moment Q (Stone, IAEA, INDC(NDS)-0833, 2021). A site's number counts its element's sites in the structure's order.", "Spin–orbit coupling is left out, which can move the gradients at and beside Sb. In our tests it moved some heavy elements' by next to nothing, and Bi's in Bi₂Se₃ by over half."], "caution": "Some of these results are doubtful; see the notes after them.", "structure": {"cell": {"a": 12.438, "b": 4.753, "c": 5.118, "beta": 100.56}, "sites": [["Ba", "2a", 0, 0, 0], ["Sr", "2a", 0.253, 0, 0.4894], ["Sb", "2a", 0.5336, 0, 0.5316], ["Sb", "2a", 0.7242, 0, 0.9464]], "relaxed_in": "r²SCAN+rVV10", "starting_structure": "a calculated one from the Alexandria database"}, "values": {"sites": {"Ba": {"Vzz_1e21_V_per_m2": 6.45, "asymmetry": 0.03, "isotope": "137Ba", "quadrupole_coupling_size_MHz": 36.8, "highest_NQR_line_MHz": 18.4}, "Sr": {"Vzz_1e21_V_per_m2": 2.46, "asymmetry": 0.43, "isotope": "87Sr", "quadrupole_coupling_size_MHz": 18.2, "highest_NQR_line_MHz": 2.98}, "Sb1": {"Vzz_1e21_V_per_m2": 44.3, "asymmetry": 0.03, "Vzz_axis": "towards a neighbouring Sb", "isotope": "121Sb", "quadrupole_coupling_size_MHz": 582, "highest_NQR_line_MHz": 174}, "Sb2": {"Vzz_1e21_V_per_m2": 42.4, "asymmetry": 0.01, "Vzz_axis": "towards a neighbouring Sb", "isotope": "121Sb", "quadrupole_coupling_size_MHz": 557, "highest_NQR_line_MHz": 167}}}, "ground_state": {"method": "r²SCAN+rVV10", "program": "dft", "energy_above_hull_meV_per_atom": 86, "magnetic_order": "none"}, "notes_on_the_results": {"notes": ["By Löwdin's projections, Sb1's p orbital along the axis of Vzz holds 0.94 electrons, and the two across it 1.39 each on average; Sb2's p orbital along the axis of Vzz holds 0.93 electrons, and the two across it 1.40 each on average. These counts move charge from anions to cations, so they compare only between sites with like neighbours, and to about 0.03 electron. In our tests such counts followed large changes of a gradient, but not always those of about 10%.", "At Ba and Sr, a coarser mesh of k-points may change the gradient by up to a quarter, or by 0.04 × 10²¹ V/m² where it is small.", "The remaining notes are on the crystal's structure and ground state.", "Another structure of this formula, one from OQMD in space group P-62m, lies 72 meV per atom below the crystal."]}, "run_times": {"this_property": ["r²SCAN+rVV10 single point with electric field gradients, 2 runs (4 atoms): 41 s (3,072 k-points) and 99 s (7,680 k-points) on 16 vCPUs (Intel Xeon).", "r²SCAN+rVV10 single point (4 atoms, 1,536 k-points): 12 s on 16 vCPUs (AMD EPYC).", "Together these used 41 vCPU-minutes."]}}